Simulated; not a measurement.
{"formula": "Al8Ge", "space_group": "I4/mmm", "property": "Bader charges", "method": {"name": "r²SCAN, with Bader's analysis of the density", "program": "our DFT code", "known_error": "In our tests on over 100 crystals, our DFT code's and VASP's mean charges of an element differed by 0.01 e in the median, and by about 0.3 e at most, in perchlorates, where our DFT code's match a calculation with all the electrons."}, "notes": ["A Bader charge is not an oxidation state: in a salt it's usually smaller, and in an alloy it also counts how the atoms share the space.", "Our own script averages the atoms' charges, and gives any maximum of the density on a bond between two like atoms of a non-metal or metalloid to those atoms.", "Electrons between the atoms, as in an electride, count as an atom's unless the density has a maximum there."], "values": {"mean_charges_e": {"Al": 0.15, "Ge": -1.23}, "mean_basin_volumes_Å3": {"Al": 15.3, "Ge": 22.5}}, "structure": {"cell": {"a": 8.491, "c": 4.024}, "sites": [["Al", "8h", 0.3313, 0.3313, 0], ["Al", "8i", 0.335, 0, 0], ["Ge", "2a", 0, 0, 0]], "relaxed_in": "r²SCAN", "starting_structure": "a calculated one from the Alexandria database"}, "ground_state": {"method": "r²SCAN", "program": "our DFT code", "energy_above_hull_meV_per_atom": 68, "magnetic_order": "none"}, "run_times": {"this_property": ["Our DFT code, r²SCAN single point with Bader charges (9 atoms, 648 k-points): 12 s on 4 vCPUs (AMD EPYC)."]}}